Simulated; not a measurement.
{"formula": "Ca3SiO5", "space_group": "R3m", "property": "orbital make-up of the electronic states", "method": {"name": "r²SCAN, with Löwdin's projections of the states", "program": "our DFT code", "known_error": "In our tests on 61 crystals, our DFT code and VASP agreed within 0.05 eV on a centre and 1 point on a share nine times in ten, but another choice of orbitals often changes a share by 10 to 60% of itself, and typically moves a centre by 0.1 eV, or by 0.3 for an early metal's d and 0.7 for a metal's p."}, "notes": ["Our DFT code projects the states on free atoms' orbitals, made orthogonal by Löwdin's method, and our own script averages over energy, so counts and shares are approximate.", "A shell's centre is the mean energy of the middle 80% of its filled states, over all its element's atoms, and its marks are the means around their 10% and 90% points. Its count includes its share of the bonds, so a formally empty shell has one too.", "What a shell has below the lowest energy that is counted, as in the 2s bands of N, O and F, is left out, so its count can be short.", "Energies are from the valence-band top, and states are counted down to −12 eV. A shell may have gaps between its marks, so its centre is a mean and needn't be a level. Weight in a distant band can pull a mark far out, and the centre too.", "The shares of the highest filled and the lowest empty state are means over any states that are degenerate with them. Those within 0.3 eV can differ, since a flatter band nearby can outweigh that state.", "The empty d shell of Ca is projected on for the shares, and not for the counts.", "The d shell of Ca is wide enough to take in part of the neighbours' states, so its weight in the filled states can be too high.", "The remaining notes are on the crystal's structure and ground state.", "A crystal with this formula and space group has been made, but this one began from another, predicted structure, and needn't have the same arrangement of atoms.", "The gap in r²SCAN is typically 20 to 30% too narrow, by our tests."], "caution": "Some of these results are doubtful; see the notes after them.", "structure": {"cell": {"a": 7.098, "c": 25.669}, "sites": [["Ca", "9b", 0.1509, 0.8491, 0], ["Ca", "9b", 0.1728, 0.8272, 0.7697], ["Ca", "9b", 0.1739, 0.8261, 0.5475], ["Si", "3a", 0, 0, 0.2243], ["Si", "3a", 0, 0, 0.44], ["Si", "3a", 0, 0, 0.6598], ["O", "3a", 0, 0, 0.0568], ["O", "3a", 0, 0, 0.2891], ["O", "3a", 0, 0, 0.5028], ["O", "3a", 0, 0, 0.5968], ["O", "3a", 0, 0, 0.8099], ["O", "3a", 0, 0, 0.938], ["O", "9b", 0.1249, 0.8751, 0.6805], ["O", "9b", 0.2081, 0.7919, 0.0865], ["O", "9b", 0.2084, 0.7916, 0.8685]], "relaxed_in": "r²SCAN", "starting_structure": "a calculated one from the Materials Project"}, "values": {"filled_shells": {"Si 3p": {"electrons_per_atom": 0.9, "centre_eV": -4.12, "lower_mark_eV": -4.5, "upper_mark_eV": -2.9}, "O 2p": {"electrons_per_atom": 5.3, "centre_eV": -2.24, "lower_mark_eV": -4.6, "upper_mark_eV": -0.6}}, "shares_within_0.3_eV_of_the_valence_band_top_percent": {"O 2p": 89, "Ca 3d": 7, "the rest": 3}, "shares_within_0.3_eV_of_the_conduction_band_bottom_percent": {"Ca 3d": 14, "O 2p": 3, "Si 3p": 1, "the rest": 82}, "shares_of_the_highest_filled_state_percent": {"O 2p": 92, "Ca 3d": 5, "the rest": 3}, "shares_of_the_lowest_empty_state_percent": {"Ca 3d": 12, "O 2p": 1, "Si 3p": 1, "the rest": 86}}, "ground_state": {"method": "r²SCAN", "program": "our DFT code", "energy_above_hull_meV_per_atom": 64, "magnetic_order": "none"}, "notes_on_the_results": {"notes": ["The rest of the states lies in shells that aren't named, such as most elements' outer s, or in no orbital, as between the atoms. At the conduction-band bottom it is so large that the named shells are a poor description. Most metals' empty p shells aren't projected on, so their neighbours' counts and shares take in part of that weight.", "The remaining notes are on the crystal's structure and ground state.", "Another structure of this formula, one from the Materials Project in space group P-1, lies 49 meV per atom below the crystal."]}, "run_times": {"this_property": ["Our DFT code, r²SCAN single point with density of states, 2 runs (27 atoms, 5×5×5 k-mesh, 10×10×10 k-mesh for the density of states): 72 to 78 s each on 16 vCPUs (AMD EPYC).", "Of these, the runs added for the analysis of the shells (methods run: r²SCAN) used 19 vCPU-minutes.", "Of these, the runs added for the analysis of the band edges (methods run: r²SCAN) used 21 vCPU-minutes.", "A calculation may also rest on runs that weren't added for it."]}}